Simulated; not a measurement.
{"formula": "ZnInF3", "space_group": "Cmcm", "property": "electronic permittivity and Born charges", "method": {"name": "HSE06 perturbation theory, with the ions held, on the structure from r²SCAN+rVV10", "program": "dft", "known_error": "In our tests of HSE06 on 19 crystals without moments, the electronic permittivity was typically 2% from the measured one, and at worst 35% too low."}, "notes": ["The structure's stability wasn't tested in HSE06."], "caution": "Some of these results are doubtful; see the notes after them.", "structure": {"cell": {"a": 3.033, "b": 12.036, "c": 7.933}, "sites": [["Zn", "4a", 0, 0, 0], ["In", "4c", 0, 0.2834, 0.25], ["F", "4c", 0, 0.9673, 0.25], ["F", "8f", 0, 0.3876, 0.514]], "relaxed_in": "r²SCAN+rVV10", "starting_structure": "a calculated one from the Alexandria database"}, "values": {"electronic_permittivity": null, "refractive_index": null, "principal_refractive_indices": null, "birefringence": null, "reflectance_below_the_gap": null, "electronic_polarisability_Å3_per_formula_unit": null, "electronic_permittivity_tensor": null, "born_charges_e": null}, "ground_state": {"method": "r²SCAN+rVV10", "program": "dft", "energy_above_hull_meV_per_atom": 62, "magnetic_order": "none"}, "notes_on_the_results": {"notes": ["The field's first k-mesh was too coarse, so HSE06's response is from a finer one.", "The numbers that follow are only as calculated, and are too unsure to count as results. The response to a field didn't converge with the k-points of our usual mesh, nor with those of a finer one.", "Electronic permittivity ε∞, with the ions held: 61.54 along a, 3.08 along b and 3.34 along c, with a mean of 22.65. Well below the gap and above the vibrations, the mean gives a refractive index of 4.760, and the birefringence is 6.091. Light that passes straight through the layers has indices of 1.828 and 7.845, which differ by 6.017.", "Born charges in e, as means over directions: Zn +2.40 (principal values +2.04, +2.39 and +2.78), In +1.87 (principal values +1.55, +1.97 and +2.09), F1 −1.75 (principal values −2.22, −1.52 and −1.51), F2 −1.26 (principal values −1.66, −1.26 and −0.86).", "Where the gap without exact exchange is narrow or closed, as it is here, HSE06's electronic permittivity can be far off.", "The remaining notes are on the crystal's structure and ground state.", "In r²SCAN+rVV10, a gap as narrow as this crystal's is often half the real one, or less."]}, "run_times": {"this_property": ["HSE06 single point (10 atoms, 81 k-points): 18 s on 16 vCPUs (Intel Xeon).", "HSE06 DFPT permittivity and Born charges with their ground state (10 atoms, 81 k-points): 8.0 min on 16 vCPUs (AMD EPYC).", "HSE06 DFPT permittivity and Born charges with their ground state (10 atoms, 270 k-points): 35 min on 32 vCPUs (Intel Xeon).", "Together these used 21 vCPU-hours."]}}